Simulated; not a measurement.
{"formula": "K2AcPuO6", "space_group": "P2_1/c", "property": "orbital make-up of the electronic states", "method": {"name": "r²SCAN+U (U = 1 eV on Pu), with Löwdin's projections of the states", "program": "dft", "known_error": "We haven't tested it with a U on an f shell, and without a U another choice of orbitals often changes a share by 10 to 60% of itself, and typically moves a centre by 0.1 eV, or by 0.3 for an early metal's d and 0.7 for a metal's p."}, "notes": ["The DFT code projects the states on free atoms' orbitals, made orthogonal by Löwdin's method, and our own script averages over energy, so counts and shares are approximate.", "A shell's centre is the mean energy of the middle 80% of its filled states, over all its element's atoms, and its marks are the means around their 10% and 90% points. Its count includes its share of the bonds, so a formally empty shell has one too.", "What a shell has below the lowest energy that is counted, as in the 2s bands of N, O and F, is left out, so its count can be short.", "Energies are from the valence-band top, and states are counted down to −12 eV, or −17 for K 3p. A shell may have gaps between its marks, so its centre is a mean and needn't be a level. Weight in a distant band can pull a mark far out, and the centre too.", "The U lowers the filled states of the shell that it acts on and raises the empty ones, so these figures depend on its size.", "In reality the 5f states of Pu are much changed by spin–orbit coupling and by correlation, which are left out, so their figures are only a rough guide.", "The shares of the highest filled and the lowest empty state are means over any states that are degenerate with them. Those within 0.3 eV can differ, since a flatter band nearby can outweigh that state.", "The rest of the states lies in shells that aren't named, such as most elements' outer s, or in no orbital, as between the atoms. Most metals' empty p shells aren't projected on, so their neighbours' counts and shares take in part of that weight.", "The d shells of Ac and Pu are wide enough to take in part of the neighbours' states, so their weight in the filled states can be too high.", "The f shell of Ac is empty in the free atom, so its count is mixed in from other states, and its weight in the filled states depends much on the projection.", "The remaining notes are on the crystal's structure and ground state.", "With spin–orbit coupling a gap in r²SCAN+U is usually too narrow, so it needn't be nearer the real one than the gap without.", "r²SCAN+U can choose the wrong magnetic order, or give one to a crystal that really has none."], "caution": "The crystal's structure or ground state is in some doubt; see the notes after the results.", "values": {"filled_shells": {"K 3p": {"electrons_per_atom": 5.9, "centre_eV": -11.94, "lower_mark_eV": -12.0, "upper_mark_eV": -11.8}, "Ac 6d": {"electrons_per_atom": 1.1, "centre_eV": -2.26, "lower_mark_eV": -4.3, "upper_mark_eV": -0.6}, "Ac 5f": {"electrons_per_atom": 0.5, "centre_eV": -1.66, "lower_mark_eV": -5.4, "upper_mark_eV": -0.4}, "Pu 6d": {"electrons_per_atom": 1.7, "centre_eV": -2.89, "lower_mark_eV": -3.5, "upper_mark_eV": -2.5}, "Pu 5f": {"electrons_per_atom": 4.7, "centre_eV": -1.75, "lower_mark_eV": -2.7, "upper_mark_eV": -0.7}, "O 2p": {"electrons_per_atom": 4.6, "centre_eV": -1.71, "lower_mark_eV": -3.1, "upper_mark_eV": -0.4}}, "shares_within_0.3_eV_of_the_valence_band_top_percent": {"O 2p": 80, "Pu 5f": 9, "Ac 5f": 1, "Ac 6d": 1, "the rest": 9}, "shares_within_0.3_eV_of_the_conduction_band_bottom_percent": {"Pu 5f": 77, "O 2p": 17, "Ac 6d": 2, "Ac 5f": 1, "the rest": 3}, "shares_of_the_highest_filled_state_percent": {"O 2p": 78, "Pu 5f": 11, "the rest": 11}, "shares_of_the_lowest_empty_state_percent": {"Pu 5f": 78, "O 2p": 14, "Ac 6d": 5, "the rest": 2}}, "structure": {"cell": {"a": 6.232, "b": 6.235, "c": 10.784, "beta": 125.13}, "sites": [["K", "4e", 0.2536, 0.0186, 0.7505], ["Ac", "2a", 0, 0, 0], ["Pu", "2d", 0.5, 0, 0.5], ["O", "4e", 0.2185, 0.0113, 0.2764], ["O", "4e", 0.2757, 0.6945, 0.029], ["O", "4e", 0.3392, 0.2447, 0.0308]], "relaxed_in": "r²SCAN+U (U = 1 eV on Pu)", "starting_structure": "a calculated one from the Alexandria database"}, "ground_state": {"method": "r²SCAN+U", "program": "dft", "energy_above_hull_meV_per_atom": 15, "magnetic_order": "antiferromagnetic"}, "notes_on_the_results": {"notes": ["The highest energy at which K 3p holds most of the states is −11.79 eV, with no empty range between that and the next filled states.", "The remaining notes are on the crystal's structure and ground state.", "The ground state's moments on plutonium are the spins alone, without the orbital moments that spin–orbit coupling brings. The real moments on plutonium, and their order, may be quite different, or they may vanish.", "The electrons with a U may settle in several states, and this is the lowest that a search found in this cell.", "The ground state's band edges weren't searched for again with spin–orbit coupling, so its gap with that may be too wide."]}, "run_times": {"this_property": ["r²SCAN+U single point with density of states (40 atoms, 36 k-points, 324-point k-mesh for the density of states, spin-polarised): 2.8 min on 16 vCPUs (AMD EPYC)."]}}